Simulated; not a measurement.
{"formula": "MnAsSe", "space_group": "Pmn2_1", "property": "magnetic ground state among collinear orders", "method": {"name": "r²SCAN", "program": "dft", "known_error": "On metals of V to Ni other than oxides and halides in our tests, it told rightly whether a magnet has a net moment or is an antiferromagnet in 82 of 96, made strong magnets' net moments 14% too large on average, and gave moments to 13 of 22 that have no magnetic order. Its competing phases and elements may have used any of our builds. Put on one zero, their energies agreed within 0.13 meV per atom in nine of ten, but about one magnetic run in fifty ended in another state."}, "notes": ["The moments are spins alone, and a site's is that within a sphere whose radius is about 0.4 of its atom's shortest bond.", "Plain r²SCAN's moments in the antiferromagnetic metals that we tested were about right where the measured ones are large, but 1 to 2 μB too high where those are about 2 μB or less. Plain r²SCAN also gives moments, small or large, to many metals that have no magnetic order.", "r²SCAN's large moments on Mn made several metals' volumes over 5% too large in our tests."], "caution": "Some of these results are doubtful; see the notes after them.", "structure": {"cell": {"a": 3.822, "b": 5.132, "c": 6.274}, "sites": [["Mn", "2a", 0, 0.2527, 0], ["As", "2a", 0, 0.4442, 0.3793], ["Se", "2a", 0, 0.0663, 0.614]], "relaxed_in": "r²SCAN", "starting_structure": "a calculated one from the Alexandria database"}, "values": {"magnetic_order": "antiferromagnetic", "kind_of_order_is_decided_in_this_method": true, "net_moment_μB_per_formula_unit": 0.0, "site_moments_μB": {"Mn": [3.86, -3.86], "As": [0.19, -0.19]}, "list_of_orders": [{"order": "parallel spins", "energy_meV_per_magnetic_atom": 0}, {"order": "the ground state's order (spins opposed in none of the Mn–Mn pairs at 3.85 Å, none at 4.50 Å, all at 4.53 Å and all at 5.17 Å)", "energy_meV_per_magnetic_atom": 1.0}, {"order": "spins opposed in none of the Mn–Mn pairs at 3.85 Å, 1/4 at 4.50 Å, 1/4 at 4.53 Å and half at 5.17 Å", "energy_meV_per_magnetic_atom": 26}, {"order": "spins opposed in none of the Mn–Mn pairs at 3.85 Å, half at 4.50 Å, half at 4.53 Å and none at 5.17 Å", "energy_meV_per_magnetic_atom": 67}, {"order": "spins opposed in all of the Mn–Mn pairs at 3.85 Å, half at 4.50 Å, half at 4.53 Å and all at 5.17 Å", "energy_meV_per_magnetic_atom": 99}]}, "ground_state": {"method": "r²SCAN", "program": "dft", "energy_above_hull_meV_per_atom": 168}, "notes_on_the_results": {"notes": ["By their coarse meshes of k-points, the list's energies can be several meV off.", "The crystal's relaxation moved far from the starting structure.", "Spins are parallel out to 4.47 Å, and opposed in all of the Mn–Mn pairs at 4.50 Å and in all at 5.13 Å. The spins form (010) layers 2.6 Å apart, two up and two down.", "This is the lowest state found from 16 collinear starts. The list's distances and energies, per Mn, are from rougher runs with fewer k-points, on the structure relaxed from parallel spins. With the two compared states relaxed and with the full k-points, this state lies 9.4 meV per Mn below parallel spins. The list leaves out further states, from +77 up."]}}